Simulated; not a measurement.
{"formula": "Co7Ir3", "space_group": "Amm2", "property": "Bader charges", "method": {"name": "r²SCAN, with Bader's analysis of the density", "program": "our DFT code", "known_error": "In our tests on over 100 crystals, our DFT code's and VASP's mean charges of an element differed by 0.01 e in the median, and by about 0.3 e at most, in perchlorates, where our DFT code's match a calculation with all the electrons."}, "notes": ["Sites are numbered by element in the order of the structure's list, and are given only where an element's atoms differ by 0.05 e or more.", "A Bader charge is not an oxidation state: in a salt it's usually smaller, and in an alloy it also counts how the atoms share the space.", "Our own script averages the atoms' charges, and gives any maximum of the density on a bond between two like atoms of a non-metal or metalloid to those atoms.", "Electrons between the atoms, as in an electride, count as an atom's unless the density has a maximum there.", "The values leave out spin–orbit coupling.", "The remaining notes are on the crystal's structure and ground state.", "r²SCAN puts the magnetic metals Cr, Fe and Co too low in energy beside many of their compounds, so one that has been made can seem unstable, most of all where that element is among its competing phases.", "r²SCAN can give a metal moments that are too large, or that the real one lacks, and can choose the wrong order."], "structure": {"cell": {"a": 3.653, "b": 3.636, "c": 18.2}, "sites": [["Co", "2a", 0, 0, 0], ["Co", "2a", 0, 0, 0.1902], ["Co", "2a", 0, 0, 0.3936], ["Co", "2a", 0, 0, 0.597], ["Co", "2b", 0.5, 0, 0.0984], ["Co", "2b", 0.5, 0, 0.288], ["Co", "2b", 0.5, 0, 0.6901], ["Ir", "2a", 0, 0, 0.789], ["Ir", "2b", 0.5, 0, 0.4985], ["Ir", "2b", 0.5, 0, 0.8941]], "relaxed_in": "r²SCAN", "starting_structure": "a calculated one from the Alexandria database"}, "values": {"mean_charges_e": {"Co": 0.25, "Ir": -0.58}, "charges_of_unlike_sites_e": {"Co1": 0.36, "Co2": 0.15, "Co3": 0.48, "Co4": 0.14, "Co5": 0.13, "Co6": 0.36, "Co7": 0.12, "Ir1": -0.64, "Ir2": -0.64, "Ir3": -0.47}, "mean_basin_volumes_Å3": {"Co": 10.3, "Ir": 16.2}}, "ground_state": {"method": "r²SCAN", "program": "our DFT code", "energy_above_hull_meV_per_atom": 53, "magnetic_order": "ferromagnetic"}, "run_times": {"this_property": ["Our DFT code, r²SCAN single point with Bader charges (10 atoms, 720 k-points, spin-polarised): 2.2 min on 16 vCPUs (AMD EPYC)."]}}